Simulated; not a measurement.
{"formula": "YRuZn", "space_group": "Pnma", "property": "Mössbauer parameters", "of": {"nucleus": "99Ru"}, "method": {"name": "r²SCAN", "program": "dft", "known_error": "In our tests its isomer shifts missed 11 measured ones by 0.06 mm/s on average, of a range of 1.9."}, "notes": ["The parameters are for atoms at rest. Velocities are for the γ ray of 89.4 keV. The coupling is eQVzz, for the excited level's tabulated quadrupole moment Q of +231 mb (Stone, IAEA, INDC(NDS)-0833, 2021).", "The isomer shift is against Ru metal, from the density at the nucleus by a straight line that is fitted to the measured shifts of 11 sites. Four of those are complex ions, which we calculated in salts of our own choice. We haven't compared this nucleus's calculated couplings with measured ones."], "values": {"sites": {"Ru": {"isomer_shift_mm_per_s": -0.1, "quadrupole_coupling_mm_per_s": -0.32, "Vzz_1e21_V_per_m2": -4.17, "asymmetry": 0.41, "Vzz_axis": "towards a neighbouring Zn"}}}, "structure": {"cell": {"a": 6.944, "b": 4.069, "c": 7.886}, "sites": [["Y", "4c", 0.0226, 0.25, 0.1834], ["Ru", "4c", 0.274, 0.25, 0.8775], ["Zn", "4c", 0.1511, 0.25, 0.5656]], "relaxed_in": "r²SCAN", "starting_structure": "a calculated one from the Alexandria database"}, "ground_state": {"method": "r²SCAN", "program": "dft", "energy_above_hull_meV_per_atom": 67, "magnetic_order": "none"}, "notes_on_the_results": {"notes": ["By Löwdin's projections, Ru's d orbitals hold 7.88 electrons, and dxy + dx²−y² − (dxz + dyz)/2 − dz² is +0.03, with z along the axis of Vzz. These counts move charge from anions to cations, so they compare only between sites with like neighbours, and to about 0.03 electron. A positive imbalance makes Vzz more positive, but uneven p orbitals, which aren't counted, often outweigh it."]}, "run_times": {"this_property": ["r²SCAN single point with electric field gradients, 2 runs (12 atoms): 18 s (400 k-points) and 24 s (840 k-points) on 16 vCPUs (Intel Xeon).", "r²SCAN single point (12 atoms, 400 k-points): 24 s on 16 vCPUs (Intel Xeon).", "Together these used 18 vCPU-minutes."]}}